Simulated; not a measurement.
{"material": "amorphous Zn₄₀Si₃₃B₂₇ oxide", "family": "silicate glasses and oxynitrides", "design": {"base": "Zn", "second": "B", "second_percent": 27, "third": "Si", "third_percent": 33, "fourth": null, "fourth_percent": 0, "nitrogen": 0}, "nominal_atomic_percent": {"B": 10.95, "O": 59.43, "Si": 13.39, "Zn": 16.23}, "method": "One cell of this glass, which learned potentials quenched from the melt and DFT then relaxed. One cell's values scatter about the glass's. Springs kept the hot anions from pairing. So fast a quench leaves more disorder than a real glass has, and the composition may really crystallise or unmix. VASP then calculated the cells in r²SCAN+rVV10 at one k-point, without spin. A cell counts as relaxed if no force is over 0.15 eV/Å. A learned potential proposes how the ions follow a strain or a field, and directions in which it slides are pinned. That can leave one cell's modulus a fifth too high. The moduli are Voigt's averages, an upper bound. Neighbours are counted within 1.32 times the cation's usual distance to its three nearest anions, and their means are over the cations. The mean bond length averages each kind of bond's median. The formation energy is from the elements' crystals and molecules, whose runs had their own cutoff and k-meshes, with no correction. The electrons' responses are plain r²SCAN's. The spectrum is of independent electrons on a finer mesh, with the empty bands raised by HSE06's shift. Tauc's line is fitted where α is 30,000 to 200,000 per cm, and no gap is given where it ends well below the cells' lowest transitions. The index is at 633 nm, from ε∞ in a finite field, with that spectrum's dispersion.", "check_against_measurements": {"summary": "Against measurements on dense films and bulk glasses of oxides and oxynitrides, this method's mean error, and its root-mean-square error in a change, were: density 1% low and 5% (45 cases); Young's modulus 18% low and 21% (29 cases); index 1% high and 3% (34 cases); dielectric constant κ 3% low and 37% (76 cases); Tauc gap 13% low and 23% (31 cases, and 1 with no value). Over amorphous materials of all sorts, they were 1% high and 2% for 50 bond lengths, and 1% high and 13% for 53 coordination numbers. No formation energy or thermal conductivity was compared.", "properties": {"density": {"bar": "met", "least_change_taken_as_resolved": "12%"}, "Young's modulus": {"bar": "missed, with an error in a change of 21% (23% among films), against a bar of 11% and 64% for predicting no change", "least_change_taken_as_resolved": "26%"}, "refractive index": {"bar": "missed, with an error in a change of 4.1% among films, against a bar of 3.5% and 19% for predicting no change", "least_change_taken_as_resolved": "7%"}, "dielectric constant κ": {"bar": "missed, with an error in a change of 37% (45% among films), against a bar of 15% and 90% for predicting no change", "least_change_taken_as_resolved": "57%"}, "Tauc gap": {"bar": "missed, with an error in a change of 23%, against a bar of 9% and 39% for predicting no change", "least_change_taken_as_resolved": "26%"}, "mean bond length": {"bar": "missed, with an error in a change of 2.7% among films, against a bar of 2% and 22% for predicting no change", "least_change_taken_as_resolved": "4%"}, "mean coordination number": {"bar": "missed, with an error in a change of 13% (15% among films), against a bar of 10% and 69% for predicting no change", "least_change_taken_as_resolved": "17%"}}}, "atoms_in_the_cell": {"B": 10, "O": 59, "Si": 14, "Zn": 16}, "density_g_per_cm3": 3.216, "youngs_modulus_gpa": 58.202, "mean_coordination": 3.85, "mean_bond_length_angstrom": 1.725, "formation_energy_ev_per_atom": -2.408, "static_dielectric_constant": 6.707, "refractive_index": 1.606, "tauc_gap_ev": 4.936, "bulk_modulus_gpa": 47.207, "shear_modulus_gpa": 22.48, "electronic_dielectric_constant": 2.539, "hse06_gap_between_levels_at_gamma_ev": 4.504, "failures": [], "structure_from_the_learned_potential": {"cubic_cell_side_angstrom": 10.891, "positions_angstrom": {"B": [[2.672, 6.548, 5.754], [1.953, 1.916, 7.685], [2.975, 7.622, 8.274], [6.209, 3.251, 9.153], [8.687, 10.093, 9.974], [10.149, 10.444, 6.197], [9.733, 5.874, 2.756], [3.64, 6.063, 1.254], [2.353, 0.805, 5.388], [1.467, 8.423, 10.089]], "O": [[9.45, 3.418, 8.658], [1.031, 5.434, 8.191], [7.836, 8.407, 5.596], [2.692, 7.348, 4.587], [9.333, 6.374, 1.523], [2.283, 8.639, 9.014], [9.156, 4.771, 3.311], [1.543, 5.609, 5.745], [1.065, 9.455, 0.008], [10.49, 10.085, 2.254], [4.967, 3.189, 9.762], [7.67, 2.146, 1.565], [6.07, 1.303, 5.448], [0.427, 3.303, 2.325], [1.63, 0.624, 1.477], [9.695, 1.429, 3.639], [3.831, 5.753, 6.042], [10.784, 9.672, 7.155], [6.742, 5.562, 1.702], [2.697, 3.092, 0.327], [6.807, 3.125, 3.708], [7.704, 10.328, 0.001], [2.36, 0.908, 6.891], [2.189, 10.27, 5.127], [10.654, 3.929, 6.199], [7.601, 6.914, 10.582], [6.691, 8.049, 2.623], [10.671, 6.544, 3.491], [2.078, 3.244, 7.316], [9.686, 6.397, 9.083], [3.947, 6.943, 8.849], [0.126, 4.669, 10.491], [2.034, 8.968, 2.429], [7.027, 2.153, 9.157], [9.255, 8.861, 9.811], [4.188, 5.214, 0.327], [8.072, 10.251, 3.184], [5.63, 3.986, 5.767], [9.132, 0.28, 9.271], [1.279, 1.613, 4.86], [5.027, 9.892, 4.451], [5.147, 3.093, 1.503], [10.064, 2.252, 0.078], [10.087, 10.047, 4.904], [5.602, 6.032, 3.986], [8.444, 4.374, 0.05], [3.564, 1.261, 4.673], [5.554, 0.986, 2.884], [0.996, 7.144, 10.313], [6.556, 4.43, 8.515], [7.609, 7.671, 8.116], [6.186, 6.436, 6.511], [4.457, 6.996, 1.839], [7.986, 2.913, 6.208], [2.517, 7.561, 6.964], [1.296, 1.554, 8.881], [2.349, 5.967, 1.657], [9.74, 0.809, 6.64], [8.757, 6.002, 6.363]], "Si": [[4.23, 3.583, 0.26], [4.999, 0.63, 4.39], [9.586, 10.705, 3.489], [8.54, 7.483, 9.392], [5.884, 6.665, 2.531], [5.287, 5.53, 5.472], [9.725, 3.632, 10.221], [7.664, 7.189, 6.547], [6.291, 2.345, 2.376], [8.029, 5.763, 0.768], [0.297, 5.961, 9.487], [6.656, 2.818, 5.295], [1.153, 4.489, 6.859], [1.106, 9.975, 1.589]], "Zn": [[1.246, 1.802, 10.843], [8.355, 4.46, 7.435], [8.017, 1.46, 10.734], [1.63, 9.191, 6.515], [8.44, 1.746, 7.818], [5.277, 5.812, 8.375], [10.383, 2.192, 5.354], [1.324, 1.803, 3.016], [6.814, 9.194, 4.302], [0.024, 0.207, 8.48], [1.547, 7.125, 3.046], [10.122, 5.424, 5.036], [7.499, 9.381, 1.573], [9.384, 2.96, 2.408], [1.438, 4.369, 1.234], [3.261, 9.131, 4.023]]}}, "structure_relaxed_by_dft": {"cubic_cell_side_angstrom": 10.876, "positions_angstrom": {"B": [[2.614, 6.569, 5.727], [1.926, 1.875, 7.671], [3.011, 7.605, 8.269], [6.283, 3.256, 9.222], [8.782, 10.081, 9.948], [10.126, 10.362, 6.13], [9.637, 5.919, 2.745], [3.592, 6.043, 1.39], [2.3, 0.828, 5.355], [1.482, 8.416, 10.057]], "O": [[9.51, 3.383, 8.646], [1.055, 5.401, 8.185], [7.773, 8.351, 5.497], [2.388, 7.528, 4.667], [9.266, 6.406, 1.494], [2.335, 8.62, 9.022], [9.07, 4.806, 3.294], [1.551, 5.562, 5.733], [1.033, 9.478, 10.816], [10.435, 10.043, 2.182], [5.056, 3.234, 9.869], [7.617, 2.208, 1.599], [6.044, 1.282, 5.496], [0.373, 3.365, 2.375], [1.585, 0.644, 1.467], [9.71, 1.409, 3.588], [3.839, 5.868, 5.732], [10.783, 9.542, 7.039], [6.701, 5.536, 1.623], [2.7, 3.099, 0.332], [6.787, 3.122, 3.787], [7.792, 10.355, 10.858], [2.286, 0.866, 6.856], [2.091, 10.31, 4.985], [10.611, 3.924, 6.193], [7.564, 6.875, 10.475], [6.693, 8.033, 2.539], [10.549, 6.605, 3.504], [2.058, 3.21, 7.328], [9.691, 6.362, 9.053], [4.0, 6.926, 8.829], [0.147, 4.655, 10.49], [2.023, 8.955, 2.326], [7.078, 2.139, 9.197], [9.304, 8.812, 9.854], [4.135, 5.25, 0.406], [8.021, 10.268, 3.117], [5.612, 3.986, 5.849], [9.268, 0.226, 9.207], [1.271, 1.711, 4.855], [4.984, 9.872, 4.438], [5.084, 3.157, 1.63], [10.035, 2.236, 0.115], [10.039, 9.979, 4.825], [5.919, 6.001, 4.054], [8.454, 4.365, 0.028], [3.554, 1.281, 4.717], [5.532, 1.002, 2.924], [1.004, 7.137, 10.292], [6.64, 4.435, 8.582], [7.689, 7.765, 8.056], [6.165, 6.428, 6.601], [4.411, 6.887, 2.097], [7.979, 2.871, 6.262], [2.512, 7.499, 6.982], [1.298, 1.487, 8.876], [2.28, 5.973, 1.725], [9.74, 0.736, 6.59], [8.723, 5.984, 6.354]], "Si": [[4.23, 3.618, 0.33], [4.972, 0.633, 4.424], [9.548, 10.675, 3.429], [8.569, 7.479, 9.348], [5.941, 6.615, 2.567], [5.345, 5.538, 5.479], [9.741, 3.61, 10.214], [7.647, 7.19, 6.523], [6.254, 2.377, 2.442], [7.997, 5.755, 0.707], [0.318, 5.94, 9.474], [6.632, 2.801, 5.373], [1.14, 4.453, 6.85], [1.069, 9.976, 1.523]], "Zn": [[1.269, 1.795, 10.795], [8.399, 4.435, 7.445], [8.023, 1.463, 10.789], [1.529, 8.959, 6.149], [8.525, 1.687, 7.866], [5.379, 5.822, 8.476], [10.336, 2.167, 5.358], [1.213, 1.802, 3.004], [6.778, 9.195, 4.219], [0.182, 0.015, 8.405], [1.425, 7.174, 3.018], [10.071, 5.413, 5.021], [7.532, 9.34, 1.503], [9.327, 2.998, 2.416], [1.42, 4.357, 1.255], [3.227, 9.194, 3.903]]}}, "run_times": ["melt and quench on the learned potential PET-MAD-S 1.6 (with VASP's single points, to correct its pressure), 6 runs (96 to 101 atoms): 2,962 to 5,077 s each on 16 vCPUs (AMD EPYC).", "r²SCAN+rVV10 relaxation in VASP, 6 runs (96 to 101 atoms): 396 to 2,403 s each on 16 vCPUs (AMD EPYC, Intel Xeon).", "r²SCAN response to a field in VASP, 4 runs (96 to 101 atoms): 776 to 1,784 s each on 16 vCPUs (AMD EPYC, Intel Xeon).", "r²SCAN response to a field in VASP (again, by damped steps, as the Born charges had missed their sum rule) (96 atoms): 1,063 s on 16 vCPUs (Intel Xeon).", "r²SCAN+rVV10 force constants in VASP, 4 runs (96 to 101 atoms): 983 to 1,750 s each on 16 vCPUs (AMD EPYC, Intel Xeon).", "r²SCAN+rVV10 elastic constants in VASP, 6 runs (96 to 101 atoms): 1,711 to 4,990 s each on 16 vCPUs (AMD EPYC, Intel Xeon).", "HSE06 levels in VASP, 4 runs (96 to 101 atoms): 137 to 244 s each on 16 vCPUs (AMD EPYC, Intel Xeon).", "r²SCAN optical spectrum in VASP, 4 runs (96 to 101 atoms): 784 to 1,802 s each on 16 vCPUs (AMD EPYC, Intel Xeon)."]}